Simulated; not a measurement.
{"formula": "LiPb2GaCl6", "space_group": "R3", "property": "effective masses", "method": {"name": "r²SCAN+rVV10 without spin–orbit coupling or phonons, as the bare bands' conductivity masses, averaged over each edge's carriers at 300 K", "program": "The DFT code and BoltzTraP2 26.3.1"}, "notes": ["A carrier's mass is the harmonic mean over directions.", "The distance to the next band is the least at one k-point, among the states within 0.1 eV of the edge.", "Spin–orbit coupling on its heavy atoms can change the masses markedly.", "Coordinates of k are in the reciprocal axes of the conventional cell.", "The remaining notes are on the crystal's structure and ground state.", "Without spin–orbit coupling, the gap in r²SCAN+rVV10 of a halide of Tl or Pb is typically about 10% too narrow.", "With spin–orbit coupling a gap in r²SCAN+rVV10 is usually too narrow, so it needn't be nearer the real one than the gap without."], "caution": "Some of these results are doubtful; see the notes after them.", "values": {"electron_mass_mₑ": 1.9, "electron_masses_by_direction_mₑ": {"in the ab plane": 1.8, "along c": 2.0}, "electron_density_of_states_mass_mₑ": 4.4, "effective_density_of_conduction_states_at_300_K_per_cm3": 2.3e+20, "conduction_bottom_at": "Γ", "distance_to_the_next_conduction_band_eV": 0.13, "hole_mass_mₑ": 4.1, "hole_masses_by_direction_mₑ": {"in the ab plane": 7.0, "along c": 2.3}, "hole_density_of_states_mass_mₑ": 4.6, "effective_density_of_valence_states_at_300_K_per_cm3": 2.5e+20, "valence_top_at": "zone-boundary point k = (0, 0, 1.5)", "distance_to_the_next_valence_band_eV": 0.82}, "structure": {"cell": {"a": 7.092, "c": 19.123}, "sites": [["Li", "3a", 0, 0, 0], ["Pb", "3a", 0, 0, 0.1989], ["Pb", "3a", 0, 0, 0.6886], ["Ga", "3a", 0, 0, 0.4912], ["Cl", "9b", 0.0065, 0.7156, 0.0906], ["Cl", "9b", 0.0398, 0.3478, 0.5995]], "relaxed_in": "r²SCAN+rVV10", "starting_structure": "a calculated one from the Alexandria database"}, "ground_state": {"method": "r²SCAN+rVV10", "program": "dft", "energy_above_hull_meV_per_atom": 118, "magnetic_order": "none"}, "notes_on_the_results": {"on_the_method": {"known_error": "We have no test on bands as narrow as its holes', whose masses depend strongly on the functional, and whose real carriers often hop as small polarons."}}, "run_times": {"this_property": ["r²SCAN+rVV10 single point with band energies, 2 runs (10 atoms, 50 k-points): 14 s (bands at 1 k-point) and 20 s (bands at 40 k-points) on 4 vCPUs (Intel Xeon).", "r²SCAN+rVV10 single point with band energies, 4 runs (10 atoms, 50 k-points): from 12 s (bands at 291 k-points) to 33 s (bands at 320 k-points) on 16 vCPUs, summing to 77 s.", "BoltzTraP2, band interpolation and Boltzmann transport (10 atoms, 4 bands, 557 irreducible k-points): 4 s on 4 vCPUs (AMD EPYC).", "Together these used 23 vCPU-minutes."]}}